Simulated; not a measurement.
{"formula": "Y2NCl3", "space_group": "C2/m", "property": "band gap", "method": {"name": "HSE06, without phonons or spin–orbit coupling, but for the values that name the coupling", "program": "dft", "known_error": "In our tests on 150 semiconductors to which it gave 1 to 4 eV, HSE06 missed the measured gap by 0.3 eV on average, and was up to about 1 eV too narrow in ionic ones."}, "notes": ["Coordinates of k are in the reciprocal axes of the conventional cell."], "caution": "The crystal's structure or ground state is in some doubt; see the notes after the results.", "structure": {"cell": {"a": 15.833, "b": 3.828, "c": 10.555, "beta": 120.33}, "sites": [["Y", "4i", 0.0872, 0, 0.454], ["Y", "4i", 0.3634, 0, 0.2075], ["N", "4i", 0.0761, 0, 0.6567], ["Cl", "4i", 0.1637, 0, 0.0131], ["Cl", "4i", 0.2743, 0, 0.3852], ["Cl", "4i", 0.4497, 0, 0.7532]], "relaxed_in": "r²SCAN", "starting_structure": "a measured one from the Crystallography Open Database"}, "values": {"band_gap_eV": 3.1, "gap_type": "indirect", "valence_top_at": "zone-boundary point k = (0.5, 0.5, 0)", "conduction_bottom_at": "zone-boundary point k = (1, 0, 0)", "least_direct_gap_eV": 3.76, "least_direct_gap_at": "Γ", "band_gap_with_spin_orbit_eV": 3.1}, "ground_state": {"method": "r²SCAN", "program": "dft", "energy_above_hull_meV_per_atom": 0, "band_gap_eV": 2.37, "magnetic_order": "none"}, "notes_on_the_results": {"notes": ["Spin–orbit coupling doesn't change the gap in r²SCAN on this structure, and so is taken not to change HSE06's.", "The remaining notes are on the crystal's structure and ground state.", "Its volume ends 5% larger than in the measured structure from which it began, which is beyond the usual error."]}, "run_times": {"this_property": ["HSE06 single point with band energies (12 atoms, 36 k-points, bands at 3 k-points): 16 s on 16 vCPUs (AMD EPYC).", "r²SCAN+SOC single point with band energies (12 atoms, 36 k-points, with a search for the band edges over many further k-points): 9 s on 16 vCPUs (AMD EPYC).", "Together these used 6.7 vCPU-minutes.", "Of these, the runs added for a study of the band edges with spin–orbit coupling (methods run: r²SCAN+SOC) used 2.4 vCPU-minutes.", "A calculation may also rest on runs that weren't added for it."]}}